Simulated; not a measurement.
{"formula": "Y5Sb4Te", "space_group": "I4/mmm", "property": "electric field gradients and quadrupole couplings", "method": {"name": "r²SCAN+rVV10", "program": "dft", "known_error": "In our tests on 74 crystals, 83 quadrupole couplings of various elements lay typically 10% from the measured ones, and within 25% four times in five, though small ones can be far off."}, "notes": ["The gradients are for atoms at rest. Vzz is the tensor's principal value of largest size. A coupling is the size of eQVzz/h, for the isotope's tabulated quadrupole moment Q (Stone, IAEA, INDC(NDS)-0833, 2021). A site's number counts its element's sites in the structure's order.", "Spin–orbit coupling is left out, which can move the gradients at and beside Sb and Te. In our tests it moved some heavy elements' by next to nothing, and Bi's in Bi₂Se₃ by over half."], "caution": "Some of these results are doubtful; see the notes after them.", "values": {"sites": {"Y1": {"Vzz_1e21_V_per_m2": -5.43, "asymmetry": 0.0}, "Y2": {"Vzz_1e21_V_per_m2": 0.56, "asymmetry": 0.0}, "Y3": {"Vzz_1e21_V_per_m2": 2.0, "asymmetry": 0.0}, "Sb1": {"Vzz_1e21_V_per_m2": 0.27, "asymmetry": 0.0, "Vzz_axis": "along c (towards a neighbouring Y)", "isotope": "121Sb", "quadrupole_coupling_size_MHz": 3.56, "highest_NQR_line_MHz": 1.07}, "Sb2": {"Vzz_1e21_V_per_m2": -1.38, "asymmetry": 0.0, "Vzz_axis": "along c (towards a neighbouring Y)", "isotope": "121Sb", "quadrupole_coupling_size_MHz": 18.1, "highest_NQR_line_MHz": 5.44}, "Te": {"Vzz_1e21_V_per_m2": -1.24, "asymmetry": 0.0}}}, "structure": {"cell": {"a": 4.366, "c": 30.872}, "sites": [["Y", "2a", 0, 0, 0], ["Y", "4e", 0, 0, 0.2], ["Y", "4e", 0, 0, 0.3978], ["Sb", "4e", 0, 0, 0.0989], ["Sb", "4e", 0, 0, 0.2996], ["Te", "2b", 0, 0, 0.5]], "relaxed_in": "r²SCAN+rVV10", "starting_structure": "a calculated one from the Alexandria database"}, "ground_state": {"method": "r²SCAN+rVV10", "program": "dft", "energy_above_hull_meV_per_atom": 12, "magnetic_order": "none"}, "notes_on_the_results": {"notes": ["At Sb1, a coarser mesh of k-points changes the gradient by 9%.", "By Löwdin's projections, Sb1's p orbital along the axis of Vzz holds 1.35 electrons, and the two across it 1.35 each on average; Sb2's p orbital along the axis of Vzz holds 1.34 electrons, and the two across it 1.33 each on average. These counts move charge from anions to cations, so they compare only between sites with like neighbours, and to about 0.03 electron. In our tests an imbalance of under 0.2 electron followed the gradient poorly.", "At Y1, Y2, Y3 and Te, a coarser mesh of k-points may change the gradient by up to a quarter, or by 0.04 × 10²¹ V/m² where it is small.", "The remaining notes are on the crystal's structure and ground state.", "Another structure of this formula, one built by analogy with a form of Y₅Bi₄Te, in space group I4/m, lies 11 meV per atom below the crystal."]}, "run_times": {"this_property": ["r²SCAN+rVV10 single point with electric field gradients, 2 runs (10 atoms): 9 s (675 k-points) and 20 s (1,600 k-points) on 16 vCPUs.", "r²SCAN+rVV10 single point (10 atoms, 288 k-points): 41 s on 4 vCPUs (Intel Xeon).", "Together these used 10 vCPU-minutes."]}}